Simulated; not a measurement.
{"formula": "CsScH2As2O8", "space_group": "P-1", "property": "relaxed structure and formation energy", "method": {"name": "r²SCAN", "program": "dft", "known_error": "On oxides and halides in our tests, it missed measured formation enthalpies by 0.07 eV per atom and volumes by 1% on average. Its competing phases and elements may have used any of our builds. Put on one zero, their energies agreed within 0.13 meV per atom in nine of ten, but about one magnetic run in fifty ended in another state."}, "notes": ["The hull is built from a list of measured and predicted phases of these elements, in the same method. Most of those were relaxed by a learned potential and then loosely by DFT, which in a few left the potential's cell as it was.", "In our tests the cohesive energies of 22 transition metals missed by 0.4 eV per atom on average, and a compound carries its elements' errors in proportion.", "A label such as Cs1 counts that element's sites, in the structure's order.", "The gap in r²SCAN is typically 20 to 30% too narrow, by our tests."], "structure": {"cell": {"a": 7.513, "b": 9.413, "c": 10.084, "alpha": 65.41, "beta": 70.81, "gamma": 70.26}, "sites": [["Cs", "1a", 0, 0, 0], ["Cs", "2i", 0.1252, 0.1652, 0.5273], ["Sc", "1h", 0.5, 0.5, 0.5], ["Sc", "2i", 0.2952, 0.278, 0.0557], ["H", "2i", 0.1036, 0.7353, 0.7444], ["H", "2i", 0.2252, 0.5529, 0.2884], ["H", "2i", 0.4235, 0.9554, 0.7724], ["As", "2i", 0.0455, 0.4445, 0.7807], ["As", "2i", 0.4077, 0.649, 0.7845], ["As", "2i", 0.4184, 0.8775, 0.2327], ["O", "2i", 0.0658, 0.3692, 0.2145], ["O", "2i", 0.0957, 0.307, 0.9411], ["O", "2i", 0.1035, 0.63, 0.2616], ["O", "2i", 0.2091, 0.7903, 0.7174], ["O", "2i", 0.2403, 0.4565, 0.6404], ["O", "2i", 0.2429, 0.0485, 0.2071], ["O", "2i", 0.3248, 0.5104, 0.9396], ["O", "2i", 0.3502, 0.7357, 0.3933], ["O", "2i", 0.3856, 0.0743, 0.7506], ["O", "2i", 0.4374, 0.4248, 0.3482], ["O", "2i", 0.4803, 0.8187, 0.0854], ["O", "2i", 0.4886, 0.2359, 0.1885]], "relaxed_in": "r²SCAN", "before_relaxation": {"source": "a measured one from the Crystallography Open Database", "space_group": "P-1", "cell": {"a": 7.52, "b": 9.39, "c": 10.05, "alpha": 65.48, "beta": 70.66, "gamma": 70.1}, "sites": [["Cs", "1a", 0, 0, 0], ["Cs", "2i", 0.129, 0.1639, 0.5262], ["Sc", "1h", 0.5, 0.5, 0.5], ["Sc", "2i", 0.2947, 0.2793, 0.0556], ["H", "2i", 0.127, 0.737, 0.737], ["H", "2i", 0.207, 0.571, 0.28], ["H", "2i", 0.424, 0.999, 0.767], ["As", "2i", 0.0462, 0.4439, 0.7799], ["As", "2i", 0.4067, 0.65, 0.7848], ["As", "2i", 0.4172, 0.8776, 0.2329], ["O", "2i", 0.0672, 0.3704, 0.2148], ["O", "2i", 0.0964, 0.3071, 0.9405], ["O", "2i", 0.1005, 0.6313, 0.2625], ["O", "2i", 0.2095, 0.7924, 0.7182], ["O", "2i", 0.2401, 0.4563, 0.6397], ["O", "2i", 0.2426, 0.0495, 0.2078], ["O", "2i", 0.3239, 0.5112, 0.9395], ["O", "2i", 0.3487, 0.7356, 0.3933], ["O", "2i", 0.3884, 0.076, 0.7493], ["O", "2i", 0.4401, 0.4234, 0.3487], ["O", "2i", 0.479, 0.8188, 0.0858], ["O", "2i", 0.4891, 0.237, 0.1872]]}}, "values": {"formation_energy_eV_per_atom": -1.92, "energy_above_hull_meV_per_atom": 0, "cohesive_energy_eV_per_atom": 4.62, "band_gap_eV": 4.89, "gap_is_direct": false, "least_direct_gap_eV": 4.91, "density_g_per_cm3": 3.83, "volume_Å3_per_atom": 14.18, "magnetic_order": "none", "dimensions_of_bonding": 3, "is_polar": false, "nearest_neighbours_Å": {"H–O": 0.99, "As–O": 1.66, "Sc–O": 2.04, "Cs–O": 2.99}, "neighbours": {"Cs1": "12 O at 2.99 to 3.76 Å [2 more O at 4.03 Å]", "Cs2": "9 O at 3.02 to 3.64 Å [3 more O at 3.80 to 3.88 Å]", "Sc1 and Sc2": "6 O at 2.04 to 2.16 Å [ScO₆ octahedron, angles 84 to 95°]", "H1 and H3": "1 O at 0.99 to 1.00 Å, facing 1 O at 1.62 to 1.71 Å (O–H···O 172 to 176°)", "H2": "1 O at 0.99 Å, facing 1 O at 1.76 Å (O–H···O 175°)", "As1, As2 and As3": "4 O at 1.66 to 1.76 Å [AsO₄ tetrahedron, angles 101 to 116°]", "O1, O2 and O8": "1 As at 1.66 to 1.68 Å, 1 Sc at 2.06 to 2.14 Å (As–O–Sc 131 to 133°) and 1 Cs at 2.99 to 3.28 Å", "O3 and O9": "1 H at 0.99 to 1.00 Å, 1 As at 1.74 to 1.76 Å and 2 Cs at 3.13 to 3.40 Å", "O4": "1 H at 0.99 Å, 1 As at 1.74 Å and 2 Cs at 3.19 and 3.76 Å", "O5 and O7": "1 As at 1.66 to 1.67 Å and 1 Sc at 2.05 to 2.06 Å (As–O–Sc 151 to 164°)", "O6": "1 As at 1.69 Å, 1 Sc at 2.14 Å (As–O–Sc 123°) and 3 Cs (1 at 3.43, 1 at 3.58 and 1 at 3.64 Å)", "O10 and O11": "1 As at 1.67 to 1.68 Å, 1 Sc at 2.04 to 2.16 Å (As–O–Sc 129 to 145°) and 1 Cs at 3.49 to 3.65 Å", "O12": "1 H at 1.62 Å (bonded to another atom), 1 As at 1.68 Å, 1 Sc at 2.12 Å (As–O–Sc 135°) and 1 Cs at 3.57 Å"}, "shortest_distances_of_other_pairs_Å": {"Cs–As": 3.84}, "lowest_mixture_of_other_formulas": [{"formula": "CsScAs2O7", "space_group": "P2_1/c", "share_of_atoms": 0.786, "formation_energy_eV_per_atom": -2.15, "structure_is_by_analogy": true}, {"formula": "H2O", "space_group": "Cmc2_1", "share_of_atoms": 0.214, "formation_energy_eV_per_atom": -1.045, "structure_is_from": "the Materials Project"}], "energy_above_that_mixture_meV_per_atom": -7}, "measured": ["Measured at an unlisted temperature: a = 7.520 Å, b = 9.390 Å, c = 10.050 Å, α = 65.48°, β = 70.66° and γ = 70.10° (Schwendtner and Kolitsch, Acta Crystallographica C, 2004; COD 2014102). The relaxed volume is 0.6% larger. In the measured cell, the relaxed fractional coordinates put every atom but H within 0.03 Å of its measured place, and every H within 0.40 Å. A measured place of H is often rough, above all where it was found with X-rays, which hardly see H and put it too near the atom that it is bonded to.", "Measured on CsScAs2H2O8 (P21/c): volume 13.90 Å³/atom (293 K, diffraction)."], "notes_on_the_results": {"notes": ["DFT reaches this structure both by itself and after a learned potential has taken the relaxation's first steps. No distortion of lower symmetry was looked for, except any that an order of spins or orbitals brings, so the crystal may be unstable against one.", "Through its 6 O, each Sc shares corners with 6 As. Through its 4 O, each As shares corners with 3 Sc. That count leaves out Cs.", "The formation energy is relative to bcc Cs, hcp Sc (ferromagnetic in r²SCAN, unlike the real metal; the moments lower that metal by about 40 meV per Sc atom), H₂ molecules, black As (not its usual form) and O₂ molecules.", "Another structure of this formula, a measured one (COD 2014103) in space group P2_1/c, lies 1 meV per atom above the crystal, which counts as a tie, and its volume is about 2% smaller.", "The relaxed crystal is itself among the listed phases, one from the Materials Project, and the Materials Project or the COD lists a sample in its space group.", "No moments survive from a start with parallel spins.", "The band gap is indirect, from a point near k = (0.23, −0.07, 0.52) to Γ. The least direct gap lies at Γ. Here k is in the reciprocal axes of the conventional cell."]}, "run_times": {"relaxation_and_ground_state": ["The learned potential PET-MAD, first guess at the structure, which DFT may not use (42 atoms): 20 s on 4 vCPUs (AMD EPYC).", "r²SCAN single point, 3 runs (42 atoms): from 19 s (3×3×3 k-mesh, spin-polarised) to 33 s (80 k-points) on 16 vCPUs (AMD EPYC), summing to 71 s.", "r²SCAN relaxation, 2 runs (42 atoms): 20 s (12 k-points, 7 steps) and 23 s (3×3×3 k-mesh, 6 steps) on 16 vCPUs (AMD EPYC).", "r²SCAN single point with band energies, 2 runs (42 atoms, 3×3×3 k-mesh): 19 s (bands at 37 k-points) and 38 s (bands at 93 k-points) on 16 vCPUs (AMD EPYC).", "Together these used 47 vCPU-minutes."]}}